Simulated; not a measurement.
{"formula": "HgZr(AsO4)2", "space_group": "C2/m", "property": "electric field gradients and quadrupole couplings", "method": {"name": "r²SCAN", "program": "dft", "known_error": "These runs use's own PAW data, which differ from the ground state's."}, "notes": ["The gradients are for atoms at rest. Vzz is the tensor's principal value of largest size. A coupling is the size of eQVzz/h, for the isotope's tabulated quadrupole moment Q (Stone, IAEA, INDC(NDS)-0833, 2021). A site's number counts its element's sites in the structure's order.", "Spin–orbit coupling is left out, which can move the gradients at and beside Hg. In our tests it moved some heavy elements' by next to nothing, and Bi's in Bi₂Se₃ by over half.", "We haven't compared a gradient at Hg with measurement, so the known error doesn't cover it.", "The remaining notes are on the crystal's structure and ground state.", "The gap in r²SCAN is typically 20 to 30% too narrow, by our tests."], "caution": "Some of these results are doubtful; see the notes after them.", "structure": {"cell": {"a": 8.936, "b": 5.674, "c": 7.616, "beta": 99.95}, "sites": [["Hg", "2a", 0, 0, 0], ["Zr", "2c", 0, 0, 0.5], ["As", "4i", 0.3253, 0, 0.2772], ["O", "4i", 0.2105, 0, 0.4292], ["O", "4i", 0.2292, 0, 0.0656], ["O", "8j", 0.0629, 0.259, 0.6964]], "relaxed_in": "r²SCAN", "starting_structure": "a calculated one, made by putting other elements into a structure from the Materials Project or the Crystallography Open Database and relaxing it with the learned potential PET-OMat"}, "values": {"sites": {"Hg": {"Vzz_1e21_V_per_m2": -57.0, "asymmetry": 0.08, "Vzz_axis": "towards a neighbouring O", "isotope": "201Hg", "quadrupole_coupling_size_MHz": 534, "highest_NQR_line_MHz": 267}, "Zr": {"Vzz_1e21_V_per_m2": -3.92, "asymmetry": 0.9, "isotope": "91Zr", "quadrupole_coupling_size_MHz": 16.7, "highest_NQR_line_MHz": 4.48}, "As": {"Vzz_1e21_V_per_m2": 1.84, "asymmetry": 0.38, "isotope": "75As", "quadrupole_coupling_size_MHz": 13.8, "highest_NQR_line_MHz": 7.09}, "O1": {"Vzz_1e21_V_per_m2": 12.4, "asymmetry": 0.1, "isotope": "17O", "quadrupole_coupling_size_MHz": 7.7, "highest_NQR_line_MHz": 2.31}, "O2": {"Vzz_1e21_V_per_m2": 14.1, "asymmetry": 0.87, "isotope": "17O", "quadrupole_coupling_size_MHz": 8.75, "highest_NQR_line_MHz": 2.36}, "O3": {"Vzz_1e21_V_per_m2": 12.5, "asymmetry": 0.19, "isotope": "17O", "quadrupole_coupling_size_MHz": 7.75, "highest_NQR_line_MHz": 2.31}}}, "ground_state": {"method": "r²SCAN", "program": "dft", "energy_above_hull_meV_per_atom": 0, "magnetic_order": "none"}, "notes_on_the_results": {"notes": ["Where the asymmetry is near 1, Vzz's sign and axis say little."]}, "run_times": {"this_property": ["r²SCAN single point with electric field gradients (12 atoms, 196 k-points): 24 s on 4 vCPUs (Intel Xeon)."]}}